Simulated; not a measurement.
{"formula": "Rb2Cd3ZnF12", "space_group": "R-3m", "property": "orbital make-up of the electronic states", "method": {"name": "r²SCAN, with Löwdin's projections of the states", "program": "our DFT code", "known_error": "In our tests on 61 crystals, our DFT code and VASP agreed within 0.05 eV on a centre and 1 point on a share nine times in ten, but another choice of orbitals often changes a share by 10 to 60% of itself, and typically moves a centre by 0.1 eV, or by 0.3 for an early metal's d and 0.7 for a metal's p."}, "notes": ["Our DFT code projects the states on free atoms' orbitals, made orthogonal by Löwdin's method, and our own script averages over energy, so counts and shares are approximate.", "A shell's centre is the mean energy of the middle 80% of its filled states, over all its element's atoms, and its marks are the means around their 10% and 90% points. Its count includes its share of the bonds, so a formally empty shell has one too.", "What a shell has below the lowest energy that is counted, as in the 2s bands of N, O and F, is left out, so its count can be short.", "In our tests against measurement (in arXiv:1505.05245 and arXiv:2007.11150), r²SCAN put the d states of Zn and Cd 1.6 to 3.2 eV too high.", "Energies are from the Fermi level, and states are counted down to −12 eV, or −17 for Rb 4p, Cd 4d and Zn 3d. A shell may have gaps between its marks, so its centre is a mean and needn't be a level. Weight in a distant band can pull a mark far out, and the centre too.", "Densities of states are of both spins, and are converged to about 5%, except beside narrow peaks and in dips. Those at the Fermi level are averaged over about 0.1 eV, so beside a steep edge they take in its tail.", "The empty d shell of Rb isn't projected on, though those of Ca, Sr and Ba are. So the other atoms' figures take in part of that weight, and can read up to about a fifth higher than they would beside one of those three.", "The rest of the states lies in shells that aren't named, such as most elements' outer s, or in no orbital, as between the atoms. Most metals' empty p shells aren't projected on, so their neighbours' counts and shares take in part of that weight.", "These states are calculated without spin–orbit coupling, which would split Rb 4p.", "The remaining notes are on the crystal's structure and ground state.", "Without a U, r²SCAN can turn an insulating oxide or halide with moments into a metal.", "r²SCAN can give a metal moments that are too large, or that the real one lacks, and can choose the wrong order."], "caution": "The crystal's structure or ground state is in some doubt; see the notes after the results.", "values": {"filled_shells": {"Rb 4p": {"electrons_per_atom": 6.0, "centre_eV": -7.94, "lower_mark_eV": -8.0, "upper_mark_eV": -7.9}, "Cd 4d": {"electrons_per_atom": 9.8, "centre_eV": -5.29, "lower_mark_eV": -6.1, "upper_mark_eV": -2.5}, "Zn 3d": {"electrons_per_atom": 9.7, "centre_eV": -4.39, "lower_mark_eV": -5.6, "upper_mark_eV": -1.5}, "F 2p": {"electrons_per_atom": 5.7, "centre_eV": -1.97, "lower_mark_eV": -4.7, "upper_mark_eV": -0.8}}, "states_at_the_fermi_level_per_eV_per_atom": 0.24, "mean_states_per_eV_per_atom_in_ranges_from_the_fermi_level": {"−1.5 to 0 eV": 1.01, "−0.3 to 0 eV": 0.34, "0 to 0.3 eV": 0.24, "0 to 1.5 eV": 0.074}, "shares_at_the_fermi_level_percent": {"F 2p": 73, "Cd 4d": 14, "Zn 3d": 11, "the rest": 1}, "states_at_the_fermi_level_per_eV_per_atom_of_its_element": {"Cd 4d": 0.21, "Zn 3d": 0.5, "F 2p": 0.27}}, "structure": {"cell": {"a": 7.745, "c": 18.785}, "sites": [["Rb", "6c", 0, 0, 0.3407], ["Cd", "9d", 0.5, 0, 0.5], ["Zn", "3a", 0, 0, 0], ["F", "18h", 0.1199, 0.8801, 0.9436], ["F", "18h", 0.1295, 0.8705, 0.2065]], "relaxed_in": "r²SCAN", "starting_structure": "a calculated one from the Alexandria database"}, "ground_state": {"method": "r²SCAN", "program": "our DFT code", "energy_above_hull_meV_per_atom": 67, "magnetic_order": "ferromagnetic"}, "notes_on_the_results": {"notes": ["Within 1.5 eV of the Fermi level the density of states, per eV and atom and averaged over about 0.1 eV, is highest (2.48) at the lower end of that range. Within 1.5 eV of the Fermi level it is lowest (0.000) at the upper end of that range.", "The remaining notes are on the crystal's structure and ground state.", "The Zn ions lie on a symmetry axis and, by a rough count from the net moment, may have their d level partly filled. Uniform strains that split it led to no clearly lower state, but no run started from a Jahn–Teller distortion that alternates from ion to ion. So r²SCAN could have missed a gap that needs such a distortion, or an order of the orbitals or charges.", "The ground state's Fermi level lies about 0.5 eV below a gap of about 4.4 eV, with 2 holes between them for every 18 atoms."]}, "run_times": {"this_property": ["Our DFT code, r²SCAN single point with density of states (18 atoms, 6×6×6 k-mesh, 11×11×11 k-mesh for the density of states, spin-polarised): 1.8 min on 16 vCPUs (Intel Xeon)."]}}